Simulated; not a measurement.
{"formula": "CoNi2Rh", "space_group": "I4/mmm", "property": "orbital make-up of the electronic states", "method": {"name": "r²SCAN, with Löwdin's projections of the states", "program": "our DFT code", "known_error": "In our tests on 61 crystals, our DFT code and VASP agreed within 0.05 eV on a centre and 1 point on a share nine times in ten, but another choice of orbitals often changes a share by 10 to 60% of itself, and typically moves a centre by 0.1 eV, or by 0.3 for an early metal's d and 0.7 for a metal's p."}, "notes": ["Our DFT code projects the states on free atoms' orbitals, made orthogonal by Löwdin's method, and our own script averages over energy, so counts and shares are approximate.", "A shell's centre is the mean energy of the middle 80% of its filled states, over all its element's atoms, and its marks are the means around their 10% and 90% points. Its count includes its share of the bonds, so a formally empty shell has one too.", "Energies are from the Fermi level, and states are counted down to −12 eV. A shell may have gaps between its marks, so its centre is a mean and needn't be a level. Weight in a distant band can pull a mark far out, and the centre too.", "Densities of states are of both spins, and are converged to about 5%, except beside narrow peaks and in dips. Those at the Fermi level are averaged over about 0.1 eV, so beside a steep edge they take in its tail.", "The rest of the states lies in shells that aren't named, such as most elements' outer s, or in no orbital, as between the atoms. Most metals' empty p shells aren't projected on, so their neighbours' counts and shares take in part of that weight.", "The remaining notes are on the crystal's structure and ground state.", "r²SCAN puts the magnetic metals Cr, Fe and Co too low in energy beside many of their compounds, so one that has been made can seem unstable, most of all where that element is among its competing phases.", "r²SCAN can give a metal moments that are too large, or that the real one lacks, and can choose the wrong order."], "caution": "The crystal's structure or ground state is in some doubt; see the notes after the results.", "values": {"filled_shells": {"Co 3d": {"electrons_per_atom": 7.6, "centre_eV": -2.98, "lower_mark_eV": -5.1, "upper_mark_eV": -0.8}, "Ni 3d": {"electrons_per_atom": 8.8, "centre_eV": -2.35, "lower_mark_eV": -4.4, "upper_mark_eV": -0.9}, "Rh 4d": {"electrons_per_atom": 8.4, "centre_eV": -3.3, "lower_mark_eV": -5.5, "upper_mark_eV": -0.9}}, "states_at_the_fermi_level_per_eV_per_atom": 0.74, "mean_states_per_eV_per_atom_in_ranges_from_the_fermi_level": {"−1.5 to 0 eV": 1.42, "−0.3 to 0 eV": 0.74, "0 to 0.3 eV": 0.88, "0 to 1.5 eV": 0.92}, "shares_at_the_fermi_level_percent": {"Ni 3d": 38, "Co 3d": 28, "Rh 4d": 23, "the rest": 11}, "states_at_the_fermi_level_per_eV_per_atom_of_its_element": {"Co 3d": 0.82, "Ni 3d": 0.56, "Rh 4d": 0.67}}, "structure": {"cell": {"a": 3.558, "c": 7.344}, "sites": [["Co", "2a", 0, 0, 0], ["Ni", "4d", 0, 0.5, 0.25], ["Rh", "2b", 0, 0, 0.5]], "relaxed_in": "r²SCAN", "starting_structure": "a calculated one from the Alexandria database"}, "ground_state": {"method": "r²SCAN", "program": "our DFT code", "energy_above_hull_meV_per_atom": 10, "magnetic_order": "ferromagnetic"}, "notes_on_the_results": {"notes": ["Within 1.5 eV of the Fermi level the density of states, per eV and atom and averaged over about 0.1 eV, is highest (2.23) at −1.00 eV. Within 1.5 eV of the Fermi level it is lowest (0.32) at the upper end of that range.", "The remaining notes are on the crystal's structure and ground state.", "The ground state leaves out spin–orbit coupling, which is strong on Rh, and can change or remove the moments, and with them the order and any gap."]}, "run_times": {"this_property": ["Our DFT code, r²SCAN single point with density of states (4 atoms, 11×11×11 k-mesh, 20×20×20 k-mesh for the density of states, spin-polarised): 27 s on 16 vCPUs (Intel Xeon)."]}}